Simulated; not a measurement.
{"step": "CHCHC(CHC)CHC* + O* → CCHC(CHC)CHC* + OH*", "face": "Ni(111)", "about": "Part of a network of reactions for the thermal atomic layer deposition of Ni on itself. The slab was cut from the crystal at rev-vdW-DF2's lattice (a = 3.497 Å), and is 6.1 Å thick, with its lowest 50% of atoms held. It's a magnet in rev-vdW-DF2, with up to 0.7 μB on an atom, and the learned potentials that proposed its structures take no spin. In rev-vdW-DF2's tests of this slab with Cl, CO and an adatom, a finer k-mesh than the energies' moved an energy of adsorption by up to 0.01 eV (0.8%), a wider cell (where the site was the same) by 0.007 eV (0.4%), and more held layers by 0.01 eV (0.6%), where the percentages are of those energies' mean size. r²SCAN+rVV10 makes the clean slab a stronger magnet than rev-vdW-DF2 does (0.81 μB an atom against 0.65), and can stand apart on it: counted from CH₄ and H₂, it puts a C atom 0.48 eV higher, against at most 0.13 on the pure metals without spin.", "method": "Plane-wave PAW DFT in our DFT code. rev-vdW-DF2 made the structures and vibrations, from starts that learned potentials proposed, and r²SCAN+rVV10, optB88-vdW and RPBE are single points on those structures. optB88-vdW is close kin to rev-vdW-DF2, so their agreement shows little, and RPBE has no dispersion, so it binds large fragments too weakly. A star marks what is adsorbed. Each fragment is alone in its cell on a clean face, where a film that grows is crowded and rough. Energies are electronic, with no zero-point energy unless they say so. The slab is Ni64, with its lowest 32 atoms held, in a cell of 0.85 nm² by 22.5 Å, with a dipole correction. Its k-mesh is 2×2 shifted for structures and 3×3 shifted for energies, which are extrapolated from a Gaussian smearing of 0.2 eV. Each energy had a search for lower electronic states. rev-vdW-DF2's also tested for a magnet, and the other methods have spin only where it found one. Wavenumbers are with the slab held still, so by the reduced mass the stretch of a bond to one of its atoms is too low, by up to about half where that atom is much the lighter. Reactants and products are each at their lowest found, and apart, from runs that aren't among those timed here. Atoms count as bonded within 1.22 times the sum of their covalent radii plus 0.1 Å, and hollows of different stacking aren't told apart.", "search": "The learned potential PET-MAD began 18 scans and 40 guesses with the bonds half made, and refined the lowest, which it also tried at 24 other places. Another learned potential climbed from 32 copies of the lowest tops. DFT tried 3 of the lowest paths, and a lower one may exist. Moves between sites and conformers are taken to be faster than the step. One calculator jumped between all these structures, which is the likely cause of any warning on its trajectory's energy.", "known_errors": ["Against 15 barriers of small molecules on Ru, Rh, Ir and NiAl, derived from measurements (three are those of functionals that match molecular beams, one of them RPBE), the mean absolute error was 0.41 eV (46% of the mean size) in rev-vdW-DF2, 0.50 (55%) in r²SCAN+rVV10, 0.35 (39%) in optB88-vdW and 0.16 (18%) in RPBE. On average rev-vdW-DF2 put the 7 from the gas 0.56 eV (77%) too low, the 5 splittings on the surface 0.29 eV (31%) too low and the 3 recombinations 0.28 eV (22%) too high. In rev-vdW-DF2, 29 differences between them of over 0.2 eV (0.87 on average) were 58% off, and 86% had the right sign. So rev-vdW-DF2 missed our pass mark (0.2 eV and 25%, with differences under 50% off and 85% right in sign). RPBE met it. Trends between faces are barely tested. No measured case had a halogen, a precursor or a large ligand, or was on Mo or a silicide.", "A random 162 steps were searched again on PET-MAD alone, about three times as hard and from another seed. In rev-vdW-DF2 its top was over 0.1 eV lower (about 14% of a typical barrier) in 24, and that much higher in 11. Only 10 of the lower ones were converged saddles that lead to the products, and those were at most 0.5 eV lower.", "As a test of the program alone, VASP made r²SCAN+rVV10 single points on the same structures for 1099 steps of smaller fragments without spin. Its barriers differed from our DFT code's by a mean 0.004 eV (0.6% of their mean size), and by at most 0.03."], "outcome": "The top is a saddle that was converged on DFT's forces, with a negative curvature along its mode. DFT relaxations from its two sides gave the structures before and after it. Those could stop at 0.05 eV/Å, so either may be a shelf and no true minimum.", "top_above_the_reactants_eV": {"rev-vdW-DF2": 1.33, "r²SCAN+rVV10": 1.26, "optB88-vdW": 1.36, "RPBE": 1.39, "range": "0.13 eV, 10% of their mean size (0.10 eV without RPBE)"}, "reaction_energy_eV": {"rev-vdW-DF2": 0.22, "r²SCAN+rVV10": 0.15, "optB88-vdW": 0.2, "RPBE": 0.24, "range": "0.09 eV, 44% of their mean size (0.07 eV without RPBE)", "signs": "agree"}, "rates": {"about": "By transition-state theory, at kT/h over the highest in free energy of the top and the two sides, with no tunnelling, diffusion or count of equivalent paths. Where two fragments meet, a constant is per site, and is to be multiplied by both coverages. The adsorbate's atoms vibrate harmonically on a rigid slab, with imaginary modes and those under 50 cm⁻¹ raised to that, which understates the entropy of what is loosely bound.", "°C": [200, 300, 400], "forward": {"rev-vdW-DF2_zero_point_change_to_the_top_eV": -0.15, "rev-vdW-DF2_prefactor_over_the_top_at_300_°C_per_s": "1.3e+13", "log10_rate_constant_per_s": {"rev-vdW-DF2": [0.4, 2.7, 4.3], "r²SCAN+rVV10": [1.2, 3.3, 4.8], "optB88-vdW": [0.0, 2.4, 4.0], "RPBE": [-0.2, 2.2, 3.8], "range": [1.4, 1.1, 1.0], "range_without_RPBE": [1.2, 0.9, 0.8]}}, "backward": {"rev-vdW-DF2_zero_point_change_to_the_top_eV": -0.15, "rev-vdW-DF2_prefactor_over_the_top_at_300_°C_per_s": "6.8e+12", "log10_rate_constant_per_s": {"rev-vdW-DF2": [2.5, 4.3, 5.6], "r²SCAN+rVV10": [2.6, 4.4, 5.7], "optB88-vdW": [2.0, 3.9, 5.3], "RPBE": [2.1, 4.0, 5.3], "range": [0.6, 0.5, 0.4], "range_without_RPBE": [0.6, 0.5, 0.4]}}}, "in_rev-vdW-DF2": {"apart": {"CHCHC(CHC)CHC*": "C to 3 Ni (×3); C to 1 Ni (×4)", "O*": "O to 3 Ni", "CCHC(CHC)CHC*": "C to 3 Ni (×3); C to 1 Ni (×3)", "OH*": "O to 3 Ni"}, "along_the_path": {"before": {"eV_against_the_top_on_the_structures_mesh": -0.95, "parting_C10–H11_Å": 1.1, "forming_H11–O12_Å": 2.14, "bonded": "C to 3 Ni (×3); C to 1 Ni (×4); O to 3 Ni"}, "top": {"eV_against_the_top_on_the_structures_mesh": 0.0, "parting_C10–H11_Å": 1.44, "forming_H11–O12_Å": 1.25, "bonded": "C to 3 Ni (×3); C to 1 Ni (×3); O to 3 Ni"}, "after": {"eV_against_the_top_on_the_structures_mesh": -0.72, "parting_C10–H11_Å": 2.59, "forming_H11–O12_Å": 0.98, "bonded": "C to 3 Ni (×3); C to 1 Ni (×3); O to 2 Ni"}}, "at_the_top": {"bonds_to_the_slab_Å": {"C1–Ni(s)": [1.83, 1.85, 1.91], "C2–Ni(s)": [2.05], "C5–Ni(s)": [2.04], "C7–Ni(s)": [1.84, 1.86, 1.91], "C8–Ni(s)": [2.02], "C10–Ni(s)": [1.87, 2.0, 2.01], "O12–Ni(s)": [1.87, 1.91, 2.09]}, "own_bonds_Å": {"C1–C2": 1.42, "C2–C4": 1.47, "C4–C5": 1.47, "C5–C7": 1.42, "C4–C8": 1.47, "C8–C10": 1.42, "H11–O12": 1.25}, "bader_charge_e": -1.96, "bader_charges_e": {"C1": -0.42, "C2": -0.08, "C4": -0.04, "C5": -0.08, "C7": -0.42, "C8": -0.09, "C10": -0.51, "O12": -0.95}, "work_function_eV": {"clean": 5.33, "with_it": 4.72}, "d_band_centre_of_the_bonded_atoms_when_clean_eV": -1.46, "moment_of_the_cell_μB": {"clean": 41.45, "with_it": 37.26}, "largest_move_of_a_slab_atom_Å": 0.15, "wavenumbers_cm-1": "1630i 192 227 289 297 320 345 397 422 424 437 456 473 479 517 523 587 638 642 774 785 792 862 918 1124 1134 1161 1185 1191 1283 1300 1305 1345 3020 3028 3032", "structure_Å": "C1 0.00 0.00 1.24; C2 1.00 0.64 2.03; H3 1.69 0.05 2.64; C4 1.18 2.09 1.99; C5 0.03 2.99 2.02; H6 -0.85 2.69 2.60; C7 0.02 4.18 1.24; C8 2.55 2.63 2.03; H9 2.71 3.54 2.63; C10 3.64 2.00 1.37; H11 5.04 2.01 1.70; O12 6.24 1.94 1.35; Ni(s) -0.02 -1.49 0.15; Ni(s) -1.25 0.60 0.05; Ni(s) 1.31 0.63 0.00; Ni(s) -0.07 2.74 -0.01; Ni(s) -1.25 4.96 0.14; Ni(s) 1.21 4.98 0.09; Ni(s) 2.46 2.87 0.02; Ni(s) 3.71 0.64 0.09; Ni(s) 4.89 2.90 0.08; Ni(s) 7.36 2.81 0.07; Ni(s) 6.20 0.60 0.06"}}, "run_times": ["a search for a fragment's poses with the learned potential PET-MAD (75 atoms): 812 s on 16 vCPUs (Intel Xeon).", "a search for a step's saddles with the learned potential PET-MAD (76 atoms): 2,121 s on 16 vCPUs (Intel Xeon).", "rev-vdW-DF2 search for a saddle and its ends in our DFT code, with the learned potential PET-MAD choosing the steps (76 atoms): 821 s on 16 vCPUs (AMD EPYC).", "rev-vdW-DF2 relaxation of a slab in our DFT code (64 atoms): 78 s on 16 vCPUs (AMD EPYC).", "rev-vdW-DF2 single point on a slab in our DFT code, with a search for lower electronic states, 3 runs (64 to 76 atoms): 138 to 168 s each on 16 vCPUs (AMD EPYC, Intel Xeon).", "r²SCAN+rVV10 single point on a slab in our DFT code, with a search for lower electronic states, 2 runs (64 to 76 atoms): 550 to 1,063 s each on 16 vCPUs (Intel Xeon).", "optB88-vdW single point on a slab in our DFT code, with a search for lower electronic states, 2 runs (64 to 76 atoms): 158 to 260 s each on 16 vCPUs (AMD EPYC, Intel Xeon).", "RPBE single point on a slab in our DFT code, with a search for lower electronic states, 2 runs (64 to 76 atoms): 153 to 316 s each on 16 vCPUs (AMD EPYC, Intel Xeon).", "searches for saddles and their ends with a learned potential, and not DFT (76 atoms): 11 s on one shared H100.", "rev-vdW-DF2 force constants of an adsorbate by finite differences in our DFT code, 2 runs (76 atoms): 774 to 1,390 s each on 16 vCPUs (AMD EPYC, Intel Xeon)."]}